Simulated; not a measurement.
{"title": "Dissociative adsorption, on bare monoclinic HfO₂(-111): Si₂Cl₆ dissociates at its bond to SiCl₃", "sort": "dissociative adsorption", "process": "Steps of this sort occur in chemical vapour and atomic layer deposition. These molecules and this surface are one of many combinations that were calculated for comparison, and need not be a working process.", "equation": "Si₂Cl₆ → SiCl₃* + SiCl₃*", "notation": "A star marks what is bound to the surface. SiCl₃ is trichlorosilyl.", "surface": "bare monoclinic HfO₂(-111)", "molecules": ["Si₂Cl₆, hexachlorodisilane (HCDS)"], "series": [{"series": "on several surfaces: Si₂Cl₆ dissociates at its bond to SiCl₃", "what_changes": "the surface", "here": "bare monoclinic HfO₂(-111)"}], "method": {"slab": "The slab was cut from the bulk crystal, with 3 trilayers, of which the lowest is held. Its back is bare and relaxed. The cell has r²SCAN+rVV10's own lattice constants. For this record DFT relaxed all but the 36 held atoms of the slab's 108 (Hf₃₆O₇₂), in a periodic cell of 11.87 by 12.09 Å at 114° (1.31 nm²) that is 25 Å high. Any DFT that went into making the slab beforehand, as for its lattice constants, was done in our DFT code, another plane-wave PAW code.", "dft": "Plane-wave PAW DFT in VASP 6.6.1, with a cutoff of 500 eV, the Γ point alone, Gaussian smearing of 0.01 eV and a dipole correction. Each gas is one molecule in a box, at the same cutoff. The PAW datasets are VASP's Cl_h, Hf_sv_GW, O_GW_new and Si, whose projectors are applied in real space on slabs. Structures were converged on r²SCAN+rVV10's own forces, to 0.03 eV/Å unless a doubt says otherwise, by our optimiser, in which a learned potential only chooses the next point. Each energy is then a single point from a fresh start, with its total moment held at a whole number. Where a closed shell on a slab had orbitals that polarise easily, or a narrow gap, a start with opposed moments was tried too, and a triplet if that won, if the gap was narrow or, in r²SCAN+rVV10, if one atom had filled and empty levels close together. A molecule with a small gap was tried at other total moments. Other methods began from r²SCAN+rVV10's moments, and on a slab kept an open shell's total. The lowest state is given, and that search can miss a lower one. The values in HSE06-D3(BJ), rev-vdW-DF2 and RPBE are such single points on r²SCAN+rVV10's structures, and not those methods' own minima or saddles. RPBE has no dispersion term, so can put a state that dispersion binds, as it does a large adsorbed molecule, far too high. Short launches in RPBE start each run, seed its spins, and print the charges of r²SCAN+rVV10's orbitals, which they then hold still. Their energies and forces, of which VASP can warn, aren't used.", "search": "Paths were searched with the potential PET-MAD (PET-MAD-S 1.6, learned from r²SCAN without spin), with D3(BJ) added. From 8 choices of reacting atoms it relaxed 240 poses with the bonds half made, tried to climb from 22 of them to saddles, and drove the bonds from 78 other starts, and found 0 paths. The choices were of these sorts: with the molecule's Si brought to an O atom bonded to two Hf, and its Si to a Hf atom bonded to six O, across the bond between those; with the molecule's Si brought to an O atom bonded to two Hf, and its Si to a Hf atom bonded to six O; with the molecule's Si brought to an O atom bonded to three Hf, and its Si to a Hf atom bonded to six O, across the bond between those; with the molecule's Si brought to an O atom bonded to three Hf, and its Si to a Hf atom bonded to six O; with the molecule's Si brought to an O atom bonded to four Hf, and its Si to a Hf atom bonded to six O; with the molecule's Si brought to an O atom bonded to four Hf, and its Si to a Hf atom bonded to six O, across the bond between those. A second learned potential made 70 further searches for saddles and relaxed 200 poses of the adsorbed gas. A path, or another reaction altogether, may exist.", "zero_point_terms": "They are harmonic, from the vibrations of 18 atoms at and around the reacting bonds, with all the others held. Each is for r²SCAN+rVV10's own states, and needn't suit a method whose value is between others. DFT's are from central differences of 0.03 Å, which soften the turning of an X–H, so that a free H₂'s or HF's reads up to about 200i cm⁻¹. "}, "known_errors": ["This sort of step missed our check against measurements. Against 2 measured activation energies of water's and methanol's sticking on Si(001), with zero-point terms added, r²SCAN+rVV10 was off by 0.45 eV on average (123% of their mean size), and too low in each. On the same structures the error was 0.27 eV (74%) in HSE06-D3(BJ), 0.33 eV (92%) in rev-vdW-DF2, 0.15 eV (40%) in RPBE. An apparent activation energy of sticking is only a rough measure of the saddle's energy from the gas. No precursor was checked. These checks, and any counts of repeated searches, are from calculations in our DFT code, another code. On our DFT code's structures for 81 cases, VASP's barriers and energies differed from that code's by a mean 0.016 eV in r²SCAN+rVV10 (1.4% of their mean size), by 0.009 eV or less in HSE06-D3(BJ) and RPBE (under 1%), and by 0.031 eV in rev-vdW-DF2 (3%). In the 38 quickest of 64 cases that were repeated whole, r²SCAN+rVV10's values differed by a median 0.013 eV (1%). But three of those searches ended with another path or site, and had values up to fourfold, or 1.5 eV, apart.", "In 97 random steps of this kind, searched with one potential, a second search with twice the tries found a path more than 0.1 eV lower, or one with no barrier, in 16, where barriers averaged 0.9 eV. Three slower ones hadn't ended, and neither search can find a mechanism that wasn't among its routes.", "In our DFT code, a finer k-mesh moved barriers and reaction energies by under 0.01 eV on average (under 1%), and by 0.17 eV at most.", "Energies are electronic ones, extrapolated to no smearing, with no zero-point, thermal or entropy terms and no spin–orbit coupling. They hold for this slab and coverage, and the slab's size wasn't varied for this case."], "reacting_bonds": {"where_the_product's_search_began": "with the molecule's Si brought to an O atom bonded to two Hf, and its Si to a Hf atom bonded to six O", "bonds_to_form": ["Si109–O107", "Si111–Hf92"], "bonds_to_break": ["Si109–Si111"]}, "outcome": "No path for this step was found, so the barrier is unknown. One search ended thus: “The search with the potential found no path.” The surface after the step is the product that the potential put first, relaxed by DFT. The lowest product found is another.", "values": [{"quantity": "barrier", "definition": "No path was found.", "eV": null}, {"quantity": "reaction energy", "definition": "The energy of the surface after the step less that of the reactants apart. It's negative where the step releases energy.", "eV": {"r²SCAN+rVV10": -0.07, "HSE06-D3(BJ)": -0.41, "rev-vdW-DF2": 0.25, "RPBE": 2.18}, "agreement": "The slab's 3 methods with dispersion disagree on the sign, and span 0.66 eV. RPBE, without dispersion, has the opposite sign to r²SCAN+rVV10.", "zero_point_term_to_add_eV": {"r²SCAN+rVV10": 0.04}}, {"quantity": "reaction energy to the lowest product found", "definition": "The same equation's energy, to the lowest product of a separate search over sites and conformers, which a learned potential proposed and DFT relaxed. No path to that product was calculated. This case's series take this value. Its route or site, before it relaxed: with the molecule's Si brought to an O atom bonded to two Hf, and its Si to a Hf atom bonded to six O. In it Hf92 is bonded to O71, O85, O104, O95, O102, O80 and Si111; O107 is bonded to Si109, Hf83 and Hf97; Si109 is bonded to O107, Cl114, Cl115 and Cl116; Si111 is bonded to Cl113, Cl110, Cl112 and Hf92.", "eV": {"r²SCAN+rVV10": -3.05, "HSE06-D3(BJ)": -3.39, "rev-vdW-DF2": -2.7, "RPBE": -0.61}, "agreement": "The slab's 3 methods with dispersion agree on the sign, and span 0.69 eV, or 23% of r²SCAN+rVV10's value. RPBE, without dispersion, has the same sign as r²SCAN+rVV10."}], "notes": ["HSE06-D3(BJ)'s exact exchange is on VASP's coarser grid (PRECFOCK = Fast). "], "states": {"about": "All of these are r²SCAN+rVV10's, unless a key names another method. An atom's number is its place in the cell, and a bonded neighbour is any atom within about 1.3 times the sum of the covalent radii, which at a saddle can be a mere contact. Energies count from the surface before the step, with any arriving gas far away. A slab's gap and edges are those of the whole thin slab at its k-points, surface states and underside included, so they aren't the material's own. Where a molecule has no bound empty level, its LUMO is a state of its box. The dipole is the whole cell's, and is positive where its positive end is on top. Bader's charges are from VASP's smooth valence density, in basins that critic2 found, and in tests lay up to 0.23 e from those of our DFT code (about 6% of Si's, and 10% of H's). Bader's charges are left out where their basins were doubtful, and on a slab with covalent bonds between like atoms, where their signs can mislead. Hirshfeld's are on another scale, and are usually several times smaller. ", "in_order": [{"state": "the surface before the step", "is": "a minimum", "bonded_neighbours_Å": {"Hf92": "O71 2.00, O104 2.07, O85 2.10, O95 2.15, O80 2.23, O102 2.23", "O107": "Hf97 1.97, Hf83 1.97"}, "bader_charges_e": {"Hf92": 2.63, "O107": -1.21}, "hirshfeld_charges_e": {"O107": -0.5}, "gap_eV": {"r²SCAN+rVV10": 4.52, "HSE06-D3(BJ)": 5.62}, "band_edges_from_the_vacuum_eV": {"r²SCAN+rVV10": {"highest_filled": -6.86, "lowest_empty": -2.34}, "HSE06-D3(BJ)": {"highest_filled": -7.55, "lowest_empty": -1.94}}, "dipole_e_Å": -0.01}, {"state": "the arriving gas", "is": "a molecule of Si₂Cl₆", "lengths_Å": {"Si109–Si111": 2.33}, "bonded_neighbours_Å": {"Si109": "Cl116 2.03, Cl114 2.03, Cl115 2.03, Si111 2.33", "Si111": "Cl110 2.03, Cl113 2.03, Cl112 2.03, Si109 2.33"}, "hirshfeld_charges_e": {"Si109": 0.26, "Si111": 0.26}, "homo_lumo_gap_eV": {"r²SCAN+rVV10": 6.09, "HSE06-D3(BJ)": 6.83}}, {"state": "the surface after the step", "is": "a minimum", "energy_eV": -0.07, "lengths_Å": {"Si109–O107": 1.56, "Si111–Hf92": 3.32, "Si109–Si111": 5.38}, "bonded_neighbours_Å": {"Hf92": "O71 2.00, O85 2.02, O95 2.10, O102 2.16, O80 2.21, O104 2.30, Cl110 3.13", "O107": "Si109 1.56, Hf97 2.06", "Si109": "O107 1.56, Cl115 2.03, Cl114 2.09, Cl116 2.11", "Si111": "O104 1.61, Cl112 2.00, Cl110 2.04, Cl113 2.06"}, "bader_charges_e": {"Hf92": 2.62, "O107": -1.48, "Si109": 2.98, "Si111": 2.99, "sum over the atoms from the gas": 1.55}, "hirshfeld_charges_e": {"O107": -0.4, "Si109": 0.41, "Si111": 0.4}, "gap_eV": {"r²SCAN+rVV10": 0.59, "HSE06-D3(BJ)": 1.15}, "band_edges_from_the_vacuum_eV": {"r²SCAN+rVV10": {"highest_filled": -2.99, "lowest_empty": -2.41}, "HSE06-D3(BJ)": {"highest_filled": -3.19, "lowest_empty": -2.04}}, "dipole_e_Å": 0.02, "other_bonds_since_the_reactants": "Hf90–Cl116, Hf92–Cl110, Hf93–Cl114, Hf98–Cl113 and O104–Si111 formed, and Hf83–O107 and Hf98–O104 parted"}]}, "structures": {"about": "Positions in Å of the reacting groups and the atoms that hold them, with the vacuum along +z. The slab is periodic in its plane, so two bonded atoms may be printed a cell apart. The minima and saddles are r²SCAN+rVV10's.", "the surface before the step": "O71 5.17 10.24 11.64; O80 3.09 11.03 12.83; Hf83 2.07 9.14 13.34; O85 7.14 11.14 13.64; Hf90 8.27 9.36 13.33; Hf92 5.12 10.58 13.61; Hf93 -1.15 6.90 13.61; O95 6.35 8.83 13.82; Hf97 -0.54 10.83 13.87; Hf98 5.07 7.15 13.87; O102 4.53 12.64 14.22; O104 3.93 9.04 14.32; O107 0.99 9.96 14.77", "the surface after the step": "O71 5.18 10.28 11.62; O80 3.09 11.00 12.79; Hf83 1.94 9.19 13.21; O85 7.09 11.12 13.59; Hf90 8.21 9.31 13.39; Hf92 5.13 10.65 13.59; Hf93 10.74 6.88 13.65; O95 6.10 8.81 13.84; Hf97 11.27 10.83 13.97; Hf98 5.16 6.93 13.91; O102 4.51 12.63 14.19; O104 3.57 9.37 14.69; O107 10.94 10.50 15.98; Si109 10.23 9.31 16.70; Cl110 5.21 10.67 16.71; Si111 3.72 9.33 16.29; Cl112 2.13 9.72 17.44; Cl113 4.38 7.43 16.71; Cl114 11.03 7.39 16.49; Cl115 10.19 9.56 18.71; Cl116 8.19 9.12 16.20"}, "run_times": ["search for the step's paths with the learned potential PET-MAD and D3(BJ), 2 runs (116 atoms): 13,747 to 16,669 s each on 16 vCPUs (AMD EPYC, Intel Xeon).", "first guesses at the step's saddles with the learned potential PET-MAD and D3(BJ), 2 runs (116 atoms): 521 to 698 s each on 16 vCPUs (AMD EPYC).", "searches for saddles and their ends with a learned potential, and not DFT, 4 runs (116 atoms): 6 to 747 s each on one shared H100.", "relaxations with a learned potential, and not DFT, 3 runs (116 atoms): 23 to 48 s each on one shared H100.", "checks of the proposed structures with the learned potential PET-MAD and D3(BJ), 3 runs (116 atoms): 33 to 52 s each on 8 vCPUs (AMD EPYC, Intel Xeon).", "search for the lowest product with the learned potential PET-MAD and D3(BJ) (116 atoms): 452 s on 16 vCPUs (AMD EPYC).", "r²SCAN+rVV10 relaxation in VASP, with the learned potential PET-MAD choosing the steps, 3 runs (108 to 116 atoms): 469 to 3,581 s each on 32 vCPUs (AMD EPYC, Intel Xeon).", "r²SCAN+rVV10 single point in VASP, after a rough start in RPBE, 3 runs (108 to 116 atoms): 400 to 1,249 s each on 32 vCPUs (AMD EPYC, Intel Xeon).", "r²SCAN+rVV10 relaxation of a molecule in VASP, with the learned potential PET-MAD choosing the steps (8 atoms): 668 s on 8 vCPUs (AMD EPYC).", "r²SCAN+rVV10 single point of a molecule in VASP, after a rough start in RPBE (8 atoms): 175 s on 8 vCPUs (AMD EPYC).", "rev-vdW-DF2 single point in VASP, after a rough start in RPBE, 3 runs (108 to 116 atoms): 376 to 608 s each on 16 vCPUs (Intel Xeon).", "RPBE single point in VASP, after a rough start in RPBE, 3 runs (108 to 116 atoms): 196 to 456 s each on 16 vCPUs (AMD EPYC, Intel Xeon).", "HSE06-D3(BJ) single point in VASP, after a rough start in RPBE, 3 runs (108 to 116 atoms): 1,428 to 3,968 s each on 32 vCPUs (AMD EPYC, Intel Xeon).", "rev-vdW-DF2 single point of a molecule in VASP, after a rough start in RPBE (8 atoms): 82 s on 8 vCPUs (AMD EPYC).", "RPBE single point of a molecule in VASP, after a rough start in RPBE (8 atoms): 45 s on 8 vCPUs (AMD EPYC).", "HSE06-D3(BJ) single point of a molecule in VASP, after a rough start in RPBE (8 atoms): 70 s on 8 vCPUs (AMD EPYC).", "r²SCAN+rVV10 force constants by finite differences in VASP, 2 runs (108 to 116 atoms): 9,019 to 17,248 s each on 32 vCPUs (AMD EPYC, Intel Xeon).", "r²SCAN+rVV10 force constants by finite differences in VASP (8 atoms): 2,089 s on 8 vCPUs (AMD EPYC)."]}